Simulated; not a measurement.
{"formula": "PuB6", "space_group": "Pm-3m", "property": "orbital make-up of the electronic states", "method": {"name": "r²SCAN, with Löwdin's projections of the states", "program": "our DFT code", "known_error": "In our tests on 61 crystals, our DFT code and VASP agreed within 0.05 eV on a centre and 1 point on a share nine times in ten, but another choice of orbitals often changes a share by 10 to 60% of itself, and typically moves a centre by 0.1 eV, or by 0.3 for an early metal's d and 0.7 for a metal's p."}, "notes": ["Our DFT code projects the states on free atoms' orbitals, made orthogonal by Löwdin's method, and our own script averages over energy, so counts and shares are approximate.", "A shell's centre is the mean energy of the middle 80% of its filled states, over all its element's atoms, and its marks are the means around their 10% and 90% points. Its count includes its share of the bonds, so a formally empty shell has one too.", "Energies are from the Fermi level, and states are counted down to −12 eV, or −17 for Pu 6d and B 2p. A shell may have gaps between its marks, so its centre is a mean and needn't be a level. Weight in a distant band can pull a mark far out, and the centre too.", "In reality the 5f states of Pu are much changed by spin–orbit coupling and by correlation, which are left out, so their figures are only a rough guide.", "Densities of states are of both spins, and are converged to about 5%, except beside narrow peaks and in dips. Those at the Fermi level are averaged over about 0.1 eV, so beside a steep edge they take in its tail.", "The rest of the states lies in shells that aren't named, such as most elements' outer s, or in no orbital, as between the atoms. Most metals' empty p shells aren't projected on, so their neighbours' counts and shares take in part of that weight.", "The d shell of Pu is wide enough to take in part of the neighbours' states, so its weight in the filled states and at the Fermi level can be too high.", "The remaining notes are on the crystal's structure and ground state.", "A partly filled 5f shell has several states in r²SCAN, and a calculation can end in one that is up to 0.1 eV per atom above the lowest, with another gap and another ranking of the magnetic orders. In our tests, r²SCAN's volumes for metals with moments on plutonium ran from 6% too small to 10% too large.", "The ground state's moments on plutonium are the spins alone, without the orbital moments that spin–orbit coupling brings. The real moments on plutonium, and their order, may be quite different, and in many such metals they vanish.", "DFT can miss strong correlation in the 5f bands of plutonium, so the real states at the Fermi level may be quite different.", "r²SCAN can give a metal moments that are too large, or that the real one lacks, and can choose the wrong order."], "values": {"filled_shells": {"Pu 6d": {"electrons_per_atom": 1.6, "centre_eV": -5.56, "lower_mark_eV": -11.5, "upper_mark_eV": -1.1}, "Pu 5f": {"electrons_per_atom": 5.6, "centre_eV": -0.84, "lower_mark_eV": -2.0, "upper_mark_eV": -0.3}, "B 2p": {"electrons_per_atom": 2.4, "centre_eV": -5.66, "lower_mark_eV": -11.8, "upper_mark_eV": -2.5}}, "states_at_the_fermi_level_per_eV_per_atom": 0.36, "mean_states_per_eV_per_atom_in_ranges_from_the_fermi_level": {"−1.5 to 0 eV": 0.55, "−0.3 to 0 eV": 0.21, "0 to 0.3 eV": 0.2, "0 to 1.5 eV": 0.24}, "shares_at_the_fermi_level_percent": {"Pu 5f": 89, "B 2p": 7, "Pu 6d": 3, "the rest": 1}, "states_at_the_fermi_level_per_eV_per_atom_of_its_element": {"Pu 6d": 0.072, "Pu 5f": 2.22, "B 2p": 0.031}}, "structure": {"cell": {"a": 4.113}, "sites": [["Pu", "1a", 0, 0, 0], ["B", "6f", 0.1993, 0.5, 0.5]], "relaxed_in": "r²SCAN", "starting_structure": "a measured one from the Crystallography Open Database"}, "ground_state": {"method": "r²SCAN", "program": "our DFT code", "energy_above_hull_meV_per_atom": 0, "magnetic_order": "antiferromagnetic"}, "notes_on_the_results": {"notes": ["Within 1.5 eV of the Fermi level the density of states, per eV and atom and averaged over about 0.1 eV, is highest (1.09) at −0.50 eV. It stays above half of that from −0.68 to −0.38 eV. Within 1.5 eV of the Fermi level it is lowest (0.13) at +0.25 eV.", "The remaining notes are on the crystal's structure and ground state.", "Spin–orbit coupling takes the ground state's density of states at the Fermi level from 0.36 to 0.21 per eV per atom."]}, "run_times": {"this_property": ["Our DFT code, r²SCAN single point with density of states (14 atoms, 405 k-points, 2,048-point k-mesh for the density of states, spin-polarised): 16 s on 16 vCPUs (AMD EPYC)."]}}